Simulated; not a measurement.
{"series": "MoO2Cl2* + H* → MoO2Cl* + HCl* on Mo₃Si(110)", "what_changes": "the layer that covers the face", "about": "These values are gathered from the members' own records, and the series may have further members that aren't given here. A pair of members is compared in the methods that have both. The methods disagree on it if two put it in opposite orders, each by more than any stated margin, and it's otherwise too close to tell if one is within that margin. Signs are counted likewise. A percentage is null where the mean size is within the margin. Agreement between methods doesn't show that they're right.", "quantities": [{"quantity": "the top above the reactants, in eV", "methods_and_checks": ["Plane-wave PAW DFT. rev-vdW-DF2 made the structures and vibrations, from starts that learned potentials proposed, and r²SCAN+rVV10, optB88-vdW and RPBE are single points on those structures. optB88-vdW is close kin to rev-vdW-DF2, so their agreement shows little. RPBE has no dispersion, so it binds large fragments too weakly, to the slab and to each other. A star marks what is adsorbed. Energies are electronic, with no zero-point energy unless they say so. PET-MAD ran with D3 dispersion. A covered cell keeps its whole layer, and no barrier to getting through that is counted. Against 15 barriers of small molecules on Ru, Rh, Ir and NiAl, derived from measurements (three are those of functionals that match molecular beams, one of them RPBE), the mean absolute error was 0.41 eV (46% of the mean size) in rev-vdW-DF2, 0.50 (55%) in r²SCAN+rVV10, 0.35 (39%) in optB88-vdW and 0.16 (18%) in RPBE. On average rev-vdW-DF2 put the 7 from the gas 0.56 eV (77%) too low, the 5 splittings on the surface 0.29 eV (31%) too low and the 3 recombinations 0.28 eV (22%) too high. In rev-vdW-DF2, 29 differences between them of over 0.2 eV (0.87 on average) were 58% off, and 86% had the right sign. So rev-vdW-DF2 missed our pass mark (0.2 eV and 25%, with differences under 50% off and 85% right in sign). RPBE met it. Trends between faces are barely tested. No measured case had a halogen, a precursor or a large ligand, or was on Mo or a silicide. That check is of clean faces. Among spectators only two values were checked, water's binding among O on Ru and CO's barrier to burning among O on Rh (with 0.44 of a layer, against the measured 0.5), and the mean absolute error was 0.18 eV (20% of the mean size) in rev-vdW-DF2, 0.33 (37%) in r²SCAN+rVV10, 0.18 (21%) in optB88-vdW and 0.27 (30%) in RPBE. These are too few for a pass."], "members": [{"member": "none", "rev-vdW-DF2": 1.17, "r²SCAN+rVV10": 1.18, "optB88-vdW": 1.18, "RPBE": 0.72}, {"member": "H*, 20 in the cell, or 14.8 a nm²", "note": "Its own record lists doubts. ", "rev-vdW-DF2": 1.03, "r²SCAN+rVV10": 1.07, "optB88-vdW": 1.1, "RPBE": 0.76}], "agreement": {"margin": 0.05, "all methods but RPBE": {"on_each_member's_sign": {"agree": 2, "disagree": 0}, "on_each_pair's_order": {"agree": 1, "disagree": 0}}, "all methods": {"on_each_member's_sign": {"agree": 2, "disagree": 0}, "on_each_pair's_order": {"agree": 0, "disagree": 0, "too_close_to_tell": 1}}, "r²SCAN+rVV10 against rev-vdW-DF2": {"on_each_member's_sign": {"agree": 2, "disagree": 0}, "on_each_pair's_order": {"agree": 1, "disagree": 0}, "mean_difference": 0.025, "mean_absolute_difference_as_percent_of_the_mean_size": 2.3, "mean_absolute_difference_in_changes_between_members_as_percent_of_their_mean_size": 21.4}, "optB88-vdW against rev-vdW-DF2": {"on_each_member's_sign": {"agree": 2, "disagree": 0}, "on_each_pair's_order": {"agree": 1, "disagree": 0}, "mean_difference": 0.04, "mean_absolute_difference_as_percent_of_the_mean_size": 3.6, "mean_absolute_difference_in_changes_between_members_as_percent_of_their_mean_size": 42.9}, "RPBE against rev-vdW-DF2": {"on_each_member's_sign": {"agree": 2, "disagree": 0}, "on_each_pair's_order": {"agree": 0, "disagree": 0, "too_close_to_tell": 1}, "mean_difference": -0.36, "mean_absolute_difference_as_percent_of_the_mean_size": 32.7, "mean_absolute_difference_in_changes_between_members_as_percent_of_their_mean_size": 128.6}}}]}